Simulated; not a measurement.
{"step": "CH2CO* → CHCO* + H*", "face": "Mo(110)", "about": "Part of a network of reactions for the thermal atomic layer deposition of Mo on itself. The slab was cut from the crystal at rev-vdW-DF2's lattice (a = 3.149 Å), and is 6.7 Å thick, with its lowest 50% of atoms held. In rev-vdW-DF2's tests of this slab with Cl, CO and an adatom, a finer k-mesh than the energies' moved an energy of adsorption by up to 0.03 eV (1.5%), a wider cell (where the site was the same) by 0.02 eV (0.8%), and more held layers by 0.02 eV (0.9%), where the percentages are of those energies' mean size. ", "method": "Plane-wave PAW DFT in our DFT code. rev-vdW-DF2 made the structures and vibrations, from starts that learned potentials proposed, and r²SCAN+rVV10, optB88-vdW and RPBE are single points on those structures. optB88-vdW is close kin to rev-vdW-DF2, so their agreement shows little, and RPBE has no dispersion, so it binds large fragments too weakly. A star marks what is adsorbed. Each fragment is alone in its cell on a clean face, where a film that grows is crowded and rough. Energies are electronic, with no zero-point energy unless they say so. The slab is Mo64, with its lowest 32 atoms held, in a cell of 1.12 nm² by 22.5 Å, with a dipole correction. Its k-mesh is 2×2 shifted for structures and 3×3 for energies, which are extrapolated from a Gaussian smearing of 0.2 eV. Each energy had a search for lower electronic states. rev-vdW-DF2's also tested for a magnet, and the other methods have spin only where it found one. Wavenumbers are with the slab held still, so by the reduced mass the stretch of a bond to one of its atoms is too low, by up to about half where that atom is much the lighter. Reactants and products are each at their lowest found, and apart, from runs that aren't among those timed here. Free molecules and solids were relaxed in rev-vdW-DF2 too, in cells and meshes of their own, and each method has one cutoff for them and the slab. Atoms count as bonded within 1.22 times the sum of their covalent radii plus 0.1 Å, and hollows of different stacking aren't told apart.", "search": "The learned potential PET-MAD began 18 scans and 40 guesses with the bonds half made, and refined the lowest, which it also tried at 24 other places. Another learned potential climbed from 32 copies of the lowest tops. DFT tried 3 of the lowest paths, and a lower one may exist. Moves between sites and conformers are taken to be faster than the step. One calculator jumped between all these structures, which is the likely cause of any warning on its trajectory's energy.", "known_errors": ["Against 15 barriers of small molecules on Ru, Rh, Ir and NiAl, derived from measurements (three are those of functionals that match molecular beams, one of them RPBE), the mean absolute error was 0.41 eV (46% of the mean size) in rev-vdW-DF2, 0.50 (55%) in r²SCAN+rVV10, 0.35 (39%) in optB88-vdW and 0.16 (18%) in RPBE. On average rev-vdW-DF2 put the 7 from the gas 0.56 eV (77%) too low, the 5 splittings on the surface 0.29 eV (31%) too low and the 3 recombinations 0.28 eV (22%) too high. In rev-vdW-DF2, 29 differences between them of over 0.2 eV (0.87 on average) were 58% off, and 86% had the right sign. So rev-vdW-DF2 missed our pass mark (0.2 eV and 25%, with differences under 50% off and 85% right in sign). RPBE met it. Trends between faces are barely tested. No measured case had a halogen, a precursor or a large ligand, or was on Mo or a silicide.", "A random 162 steps were searched again on PET-MAD alone, about three times as hard and from another seed. In rev-vdW-DF2 its top was over 0.1 eV lower (about 14% of a typical barrier) in 24, and that much higher in 11. Only 10 of the lower ones were converged saddles that lead to the products, and those were at most 0.5 eV lower.", "As a test of the program alone, VASP made r²SCAN+rVV10 single points on the same structures for 1099 steps of smaller fragments without spin. Its barriers differed from our DFT code's by a mean 0.004 eV (0.6% of their mean size), and by at most 0.03."], "outcome": "The top is a saddle that was converged on DFT's forces, with a negative curvature along its mode. DFT relaxations from its two sides gave the structures before and after it. Those could stop at 0.05 eV/Å, so either may be a shelf and no true minimum.", "top_above_the_reactants_eV": {"rev-vdW-DF2": 0.55, "r²SCAN+rVV10": 0.55, "optB88-vdW": 0.67, "RPBE": 0.52, "range": "0.15 eV, 26% of their mean size (0.12 eV without RPBE)"}, "top_above_the_free_molecule_eV": {"rev-vdW-DF2": -2.28, "r²SCAN+rVV10": -2.52, "optB88-vdW": -2.13, "RPBE": -1.33, "range": "1.19 eV, 58% of their mean size (0.39 eV without RPBE)", "signs": "agree"}, "reaction_energy_eV": {"rev-vdW-DF2": -0.57, "r²SCAN+rVV10": -0.65, "optB88-vdW": -0.47, "RPBE": -0.59, "range": "0.18 eV, 32% of their mean size (0.18 eV without RPBE)", "signs": "agree"}, "rates": {"about": "By transition-state theory, at kT/h over the highest in free energy of the top and the two sides, with no tunnelling, diffusion or count of equivalent paths. Where two fragments meet, a constant is per site, and is to be multiplied by both coverages. The adsorbate's atoms vibrate harmonically on a rigid slab, with imaginary modes and those under 50 cm⁻¹ raised to that, which understates the entropy of what is loosely bound.", "°C": [200, 300, 400], "forward": {"rev-vdW-DF2_zero_point_change_to_the_top_eV": -0.14, "rev-vdW-DF2_prefactor_over_the_top_at_300_°C_per_s": "8.6e+12", "log10_rate_constant_per_s": {"rev-vdW-DF2": [8.6, 9.4, 10.0], "r²SCAN+rVV10": [8.5, 9.3, 9.9], "optB88-vdW": [7.3, 8.3, 9.0], "RPBE": [8.9, 9.6, 10.2], "range": [1.6, 1.3, 1.2], "range_without_RPBE": [1.3, 1.1, 1.0]}}, "backward": {"rev-vdW-DF2_zero_point_change_to_the_top_eV": -0.01, "rev-vdW-DF2_prefactor_over_the_top_at_300_°C_per_s": "9.0e+12", "log10_rate_constant_per_s": {"rev-vdW-DF2": [1.0, 3.1, 4.6], "r²SCAN+rVV10": [0.2, 2.4, 4.0], "optB88-vdW": [0.9, 3.0, 4.5], "RPBE": [1.2, 3.2, 4.7], "range": [1.0, 0.8, 0.7], "range_without_RPBE": [0.8, 0.7, 0.6]}}, "from_the_gas": {"about": "Of an ideal gas that is trapped at every collision, and then either leaves or takes this step, on 15 sites a nm².", "collisions_per_site_and_s_at_10_Pa": [12000.0, 11000.0, 10000.0], "log10_chance_per_collision": {"rev-vdW-DF2": [0.0, 0.0, 0.0], "r²SCAN+rVV10": [0.0, 0.0, 0.0], "optB88-vdW": [0.0, 0.0, 0.0], "RPBE": [0.0, 0.0, 0.0], "range": [0.0, 0.0, 0.0], "range_without_RPBE": [0.0, 0.0, 0.0]}}}, "in_rev-vdW-DF2": {"apart": {"CH2CO*": "C to 1 Mo; C to 3 Mo; O to 2 Mo", "CHCO*": "C to 3 Mo (×2); O to 1 Mo", "H*": "H to 3 Mo"}, "along_the_path": {"before": {"eV_against_the_top_on_the_structures_mesh": -0.19, "parting_C1–H3_Å": 1.13, "bonded": "C to 2 Mo; H to 1 Mo; C to 3 Mo; O to 1 Mo"}, "top": {"eV_against_the_top_on_the_structures_mesh": 0.0, "parting_C1–H3_Å": 1.31, "bonded": "C to 3 Mo (×2); H to 2 Mo; O to 1 Mo"}, "after": {"eV_against_the_top_on_the_structures_mesh": -1.14, "parting_C1–H3_Å": 3.23, "bonded": "C to 3 Mo (×2); H to 3 Mo; O to 1 Mo"}}, "at_the_top": {"bonds_to_the_slab_Å": {"C1–Mo(s)": [2.3, 2.4, 2.48], "H3–Mo(s)": [2.01, 2.08], "C4–Mo(s)": [2.11, 2.29, 2.33], "O5–Mo(s)": [2.22]}, "own_bonds_Å": {"C1–H2": 1.1, "C1–H3": 1.31, "C1–C4": 1.44, "C4–O5": 1.29}, "bader_charge_e": -1.29, "bader_charges_e": {"C1": -0.45, "H2": 0.09, "H3": -0.09, "C4": 0.2, "O5": -1.04}, "work_function_eV": {"clean": 4.84, "with_it": 4.84}, "d_band_centre_of_the_bonded_atoms_when_clean_eV": -0.21, "largest_move_of_a_slab_atom_Å": 0.15, "wavenumbers_cm-1": "188i 169 228 263 271 305 480 615 895 925 1049 1088 1370 1391 2971", "structure_Å": "C1 0.00 0.00 1.72; H2 0.35 -0.08 2.76; H3 -0.19 -1.27 1.47; C4 -1.17 0.82 1.51; O5 -2.03 1.42 2.27; Mo(s) -1.54 -0.93 0.02; Mo(s) 1.31 -0.92 0.07; Mo(s) 0.36 1.65 0.03; Mo(s) -2.47 1.72 0.11"}}, "notes": ["No barrier was sought between the gas and its adsorbed state."], "run_times": ["a search for a fragment's poses with the learned potential PET-MAD (69 atoms): 144 s on 16 vCPUs (AMD EPYC).", "a search for a step's saddles with the learned potential PET-MAD (69 atoms): 311 s on 16 vCPUs (AMD EPYC).", "rev-vdW-DF2 search for a saddle and its ends in our DFT code, with the learned potential PET-MAD choosing the steps (69 atoms): 1,464 s on 16 vCPUs (AMD EPYC).", "rev-vdW-DF2 relaxation of a slab in our DFT code (64 atoms): 29 s on 16 vCPUs (AMD EPYC).", "rev-vdW-DF2 single point on a slab in our DFT code, with a search for lower electronic states, 3 runs (64 to 69 atoms): 19 to 414 s each on 16 vCPUs (AMD EPYC).", "r²SCAN+rVV10 single point on a slab in our DFT code, with a search for lower electronic states, 2 runs (64 to 69 atoms): 123 to 163 s each on 16 vCPUs (AMD EPYC).", "optB88-vdW single point on a slab in our DFT code, with a search for lower electronic states, 2 runs (64 to 69 atoms): 37 to 56 s each on 16 vCPUs (AMD EPYC).", "RPBE single point on a slab in our DFT code, with a search for lower electronic states, 2 runs (64 to 69 atoms): 32 to 60 s each on 16 vCPUs (AMD EPYC).", "searches for saddles and their ends with a learned potential, and not DFT (69 atoms): 10 s on one shared H100.", "rev-vdW-DF2 force constants of an adsorbate by finite differences in our DFT code (69 atoms): 508 s on 16 vCPUs (AMD EPYC)."]}